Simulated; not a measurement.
{"formula": "MgO", "space_group": "Fm-3m", "property": "point defect", "of": {"defect": "Mn on Mg's site"}, "method": {"name": "HSE06 supercell at one k-point, with the atoms relaxed from where r²SCAN left them after a search in PBEsol, and corrected for its size, with r²SCAN's changes of energy in a larger supercell of 160 atoms", "program": "VASP 6.6.1, with our DFT code for the band gap and the permittivities, and pydefect 0.10.1 for the correction", "known_error": "Twelve levels of V to Ni in five semiconductors, none an oxide or halide, lay 0.2 eV too near the valence band on average and up to 0.75; those tests had no larger supercell and no relaxation in the hybrid."}, "notes": ["Where Mn has a partly filled d or f shell, its levels are less sure, since its starting structures and spins are r²SCAN's, and a hybrid too can misplace such a shell.", "Only the nearest neighbours are listed, so longer bonds may be left out.", "The remaining notes are on the crystal's structure and ground state.", "The gap in r²SCAN is typically 20 to 30% too narrow, by our tests."], "caution": "Some of these results are doubtful; see the notes after them.", "values": {"host_band_gap_eV": 6.54, "stable_charges": [2, 1, 0], "transition_levels": [{"charges": "+2/+1", "above_valence_band_eV": 1.56, "below_conduction_band_eV": 4.98}, {"charges": "+1/0", "above_valence_band_eV": 2.57, "below_conduction_band_eV": 3.97}], "capture_of_a_carrier": {"charge_before": 1, "captures": "electron", "zero_phonon_line_eV": 3.97, "relaxation_energy_eV": 1.82, "mean_phonon_energy_meV": 76, "huang_rhys_factor": 24.1, "classical_barrier_to_nonradiative_capture_eV": 0.64, "emission_peak_if_radiative_eV": 2.15, "emission_width_at_300_K_eV": 0.92}}, "structure": {"cell": {"a": 4.204}, "sites": [["Mg", "4a", 0, 0, 0], ["O", "4b", 0.5, 0.5, 0.5]], "relaxed_in": "r²SCAN", "starting_structure": "a measured one from the Crystallography Open Database"}, "ground_state": {"method": "r²SCAN", "program": "our DFT code", "energy_above_hull_meV_per_atom": 0, "magnetic_order": "none"}, "notes_on_the_results": {"notes": ["Charges from +3 to −1 were calculated, in a supercell of 78 atoms whose images lie 9.9 Å apart. There, at one mean-value k-point, away from Γ, VASP relaxed 25 defect structures with PBEsol, and then, with r²SCAN, the best at each charge that the defect held. A relaxation stops, often at its first step in the second functional, once it is predicted to gain under 4 meV more in the first or 8 meV in the second, and that gain is counted. One that runs out of steps may have up to 50 meV left. The size correction (after Kumagai and Oba) uses a static permittivity of 9.8.", "VASP then relaxed the perfect cell and five of the defect's structures in HSE06, on the same lattice. The perfect cell's atoms hardly moved. The valence-band top is the perfect cell's highest level, moved by r²SCAN's step from its k-point to the true top, and the gap of 6.5 eV is HSE06's by our DFT code.", "With r²SCAN, VASP also relaxed the states that are stable or nearly so in a larger supercell, of 160 atoms whose images lie 12.6 Å apart, and corrected them likewise. That changed their energies by −0.10 eV at +2, −0.02 eV at +1 and 0.00 eV at 0. HSE06 wasn't run in that cell, and its energies at those charges are given the same changes.", "As the Fermi level rises through the gap, the defect's charge goes from +2 to +1, then 0. (+2/+1) lies 1.56 eV above the valence-band top and 4.98 eV below the conduction-band bottom. (+1/0) lies 2.57 eV above the valence-band top and 3.97 eV below the conduction-band bottom. No negative state was found to be stable in the gap.", "Counting from the valence-band top, the study from r²SCAN's energies, in the same gap, has (+2/+1) at 2.14 eV; (+1/0) at 2.96 eV.", "At a charge of +2, with three unpaired electrons and 96% of the atoms' spin on one Mn, it has 6 O at 1.93 Å, where Mg had 6 O at 2.10 Å. At a charge of +1, with four unpaired electrons and 96% of the atoms' spin on one Mn, it has 6 O at 1.98 to 2.17 Å, where Mg had 6 O at 2.10 Å. At a charge of 0, with five unpaired electrons and 94% of the atoms' spin on one Mn, it has 6 O at 2.16 Å, where Mg had 6 O at 2.10 Å.", "The defect's own relaxation in HSE06 gained 0.07 eV at +3, 0.01 eV at +2, 0.02 eV at +1, 0.00 eV at 0 and 0.03 eV at −1.", "At a charge of +1 the defect can capture an electron from the conduction-band bottom, which frees 3.97 eV. The atoms then move, by 1.6 amu^½ Å in mass-weighted distance, and give 1.82 eV to phonons, so the emission peaks at 2.15 eV. Of that relaxation, 0.51 eV is the correction for the cell's size, mostly for the ions' polarisation beyond it. The motion and its forces are only those within the cell. By the forces that set off that motion, the phonons' mean energy is 76 meV, and so the Huang–Rhys factor is 24. That makes the band 0.87 eV wide at half its height in the cold, and 0.92 eV at 300 K. The two states' parabolas cross 0.64 eV up, which is the classical barrier to capture without light. Any error in HSE06's gap passes into these energies. Stiff modes rule the phonons' mean energy, so the Huang–Rhys factor is a lower bound. This isn't the light of a transition within Mn's own d or f shells, which wasn't calculated. In our one test, HSE06 put the emission of C in GaN 0.6 eV too low.", "HSE06 often makes so wide a gap too narrow, by a few tenths of an eV or, in the widest, by over 2 eV, so levels may lie further from one edge or both than is given, and one just inside the true gap may be missed.", "The remaining notes are on the crystal's structure and ground state.", "Learned potentials relaxed some other structures of this formula and put them higher, and DFT didn't calculate them, so one may still be lower."]}, "run_times": {"this_property": ["Our DFT code, r²SCAN single point (2 atoms, 8×8×8 k-mesh): 4 s on 4 vCPUs (Intel Xeon).", "Our DFT code, HSE06 single point (2 atoms, 7×7×7 k-mesh): 2 s on 16 vCPUs (Intel Xeon).", "Our DFT code, r²SCAN single point with band energies (2 atoms, 10×10×10 k-mesh, bands at 4 k-points): 6 s on 4 vCPUs (Intel Xeon).", "Our DFT code, r²SCAN DFPT Γ-point phonons, permittivity and Born charges with their ground state (2 atoms, 8×8×8 k-mesh, 8×8×8 k-mesh for the density and further k-points of its own for the field's response): 7 s on 4 vCPUs (Intel Xeon).", "pydefect, finite-size charge corrections, 31 runs: 2 to 4 s each on 4 vCPUs (AMD EPYC), summing to 89 s.", "Its runs, timed or not, include those on the perfect crystal, and the semilocal search for the defect's structures."]}}